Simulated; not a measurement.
{"step": "CH2C* → CH2* + C*", "face": "CoSi₂(111)", "about": "Part of a network of reactions for the thermal atomic layer deposition of CoSi2 on itself. The slab was cut from the crystal at rev-vdW-DF2's lattice (a = 5.349 Å), and is 10.7 Å thick, with its lowest 50% of atoms held and Si outermost. In rev-vdW-DF2 it had the lowest surface energy of 18 endings of 9 low-index faces that aren't polar, each in its smallest cell, at chemical potentials midway between those of the film's equilibria with its two neighbouring solids. In rev-vdW-DF2's tests of this slab with Cl, CO and an adatom, a finer k-mesh than the energies' moved an energy of adsorption by up to 0.02 eV (1.6%), a wider cell (where the site was the same) by 0.01 eV (1.2%), and more held layers by 0.09 eV (7.5%), where the percentages are of those energies' mean size.", "method": "Plane-wave PAW DFT in our DFT code. rev-vdW-DF2 made the structures and vibrations, from starts that learned potentials proposed, and r²SCAN+rVV10, optB88-vdW and RPBE are single points on those structures. optB88-vdW is close kin to rev-vdW-DF2, so their agreement shows little, and RPBE has no dispersion, so it binds large fragments too weakly. A star marks what is adsorbed. Each fragment is alone in its cell on a clean face, where a film that grows is crowded and rough. Energies are electronic, with no zero-point energy unless they say so. The slab is Co36Si72, with its lowest 54 atoms held, in a cell of 1.12 nm² by 27.5 Å, with a dipole correction. Its k-mesh is 2×2 shifted for structures and 3×3 shifted for energies, which are extrapolated from a Gaussian smearing of 0.2 eV. Each energy had a search for lower electronic states. rev-vdW-DF2's also tested for a magnet, and the other methods have spin only where it found one. Wavenumbers are with the slab held still, so by the reduced mass the stretch of a bond to one of its atoms is too low, by up to about half where that atom is much the lighter. Reactants and products are each at their lowest found, and apart, from runs that aren't among those timed here. Atoms count as bonded within 1.22 times the sum of their covalent radii plus 0.1 Å, and hollows of different stacking aren't told apart.", "search": "The learned potential PET-MAD began 18 scans and 40 guesses with the bonds half made, and refined the lowest, which it also tried at 24 other places. Another learned potential climbed from 32 copies of the lowest tops. DFT tried 1 of the lowest paths, and a lower one may exist. Moves between sites and conformers are taken to be faster than the step. One calculator jumped between all these structures, which is the likely cause of any warning on its trajectory's energy.", "known_errors": ["Against 15 barriers of small molecules on Ru, Rh, Ir and NiAl, derived from measurements (three are those of functionals that match molecular beams, one of them RPBE), the mean absolute error was 0.41 eV (46% of the mean size) in rev-vdW-DF2, 0.50 (55%) in r²SCAN+rVV10, 0.35 (39%) in optB88-vdW and 0.16 (18%) in RPBE. On average rev-vdW-DF2 put the 7 from the gas 0.56 eV (77%) too low, the 5 splittings on the surface 0.29 eV (31%) too low and the 3 recombinations 0.28 eV (22%) too high. In rev-vdW-DF2, 29 differences between them of over 0.2 eV (0.87 on average) were 58% off, and 86% had the right sign. So rev-vdW-DF2 missed our pass mark (0.2 eV and 25%, with differences under 50% off and 85% right in sign). RPBE met it. Trends between faces are barely tested. No measured case had a halogen, a precursor or a large ligand, or was on Mo or a silicide.", "A random 162 steps were searched again on PET-MAD alone, about three times as hard and from another seed. In rev-vdW-DF2 its top was over 0.1 eV lower (about 14% of a typical barrier) in 24, and that much higher in 11. Only 10 of the lower ones were converged saddles that lead to the products, and those were at most 0.5 eV lower.", "As a test of the program alone, VASP made r²SCAN+rVV10 single points on the same structures for 1099 steps of smaller fragments without spin. Its barriers differed from our DFT code's by a mean 0.004 eV (0.6% of their mean size), and by at most 0.03."], "outcome": "The top is a saddle that was converged on DFT's forces, with a negative curvature along its mode. DFT relaxations from its two sides gave the structures before and after it. Those could stop at 0.05 eV/Å, so either may be a shelf and no true minimum.", "top_above_the_reactants_eV": {"rev-vdW-DF2": 1.41, "r²SCAN+rVV10": 1.33, "optB88-vdW": 1.47, "RPBE": 1.67, "range": "0.34 eV, 23% of their mean size (0.14 eV without RPBE)"}, "reaction_energy_eV": {"rev-vdW-DF2": 0.82, "r²SCAN+rVV10": 0.73, "optB88-vdW": 0.86, "RPBE": 1.05, "range": "0.32 eV, 37% of their mean size (0.13 eV without RPBE)", "signs": "agree"}, "rates": {"about": "By transition-state theory, at kT/h over the highest in free energy of the top and the two sides, with no tunnelling, diffusion or count of equivalent paths. Where two fragments meet, a constant is per site, and is to be multiplied by both coverages. The adsorbate's atoms vibrate harmonically on a rigid slab, with imaginary modes and those under 50 cm⁻¹ raised to that, which understates the entropy of what is loosely bound.", "°C": [200, 300, 400], "forward": {"rev-vdW-DF2_zero_point_change_to_the_top_eV": -0.04, "rev-vdW-DF2_prefactor_over_the_top_at_300_°C_per_s": "1.1e+12", "log10_rate_constant_per_s": {"rev-vdW-DF2": [-2.5, 0.0, 1.8], "r²SCAN+rVV10": [-1.7, 0.7, 2.4], "optB88-vdW": [-3.3, -0.6, 1.3], "RPBE": [-5.4, -2.4, -0.2], "range": [3.7, 3.1, 2.6], "range_without_RPBE": [1.6, 1.3, 1.1]}}, "backward": {"rev-vdW-DF2_zero_point_change_to_the_top_eV": -0.02, "rev-vdW-DF2_prefactor_over_the_top_at_300_°C_per_s": "3.5e+12", "log10_rate_constant_per_s": {"rev-vdW-DF2": [6.5, 7.6, 8.3], "r²SCAN+rVV10": [6.3, 7.4, 8.2], "optB88-vdW": [6.2, 7.3, 8.1], "RPBE": [6.1, 7.2, 8.0], "range": [0.4, 0.4, 0.3], "range_without_RPBE": [0.3, 0.3, 0.2]}}}, "in_rev-vdW-DF2": {"apart": {"CH2C*": "C to 1 Co and 1 Si", "CH2*": "C to 1 Co and 1 Si", "C*": "C to 2 Co and 2 Si"}, "along_the_path": {"before": {"eV_against_the_top_on_the_structures_mesh": -0.96, "parting_C1–C2_Å": 1.51, "bonded": "C to 2 Co and 2 Si; C to 1 Si"}, "top": {"eV_against_the_top_on_the_structures_mesh": 0.0, "parting_C1–C2_Å": 2.06, "bonded": "C to 2 Co and 2 Si; C to 1 Co and 1 Si"}, "after": {"eV_against_the_top_on_the_structures_mesh": -0.44, "parting_C1–C2_Å": 2.81, "bonded": "C to 2 Co and 2 Si; C to 1 Co and 1 Si"}}, "at_the_top": {"bonds_to_the_slab_Å": {"C1–Co(s)": [1.8, 1.96], "C1–Si(s)": [1.84, 1.96], "C2–Si(s)": [1.87], "C2–Co(s)": [2.1]}, "own_bonds_Å": {"C2–H3": 1.1, "C2–H4": 1.1}, "bader_charge_e": -2.21, "bader_charges_e": {"C1": -1.49, "C2": -0.84, "H3": 0.07, "H4": 0.06}, "work_function_eV": {"clean": 5.15, "with_it": 4.75}, "d_band_centre_of_the_bonded_atoms_when_clean_eV": -1.26, "largest_move_of_a_slab_atom_Å": 1.04, "wavenumbers_cm-1": "353i 284 333 550 564 618 764 821 854 1311 2974 3050", "structure_Å": "C1 0.00 0.00 -0.05; C2 -0.32 -1.59 1.22; H3 -1.03 -0.86 1.64; H4 0.43 -1.88 1.97; Si(s) -1.24 -0.54 -1.47; Co(s) 0.78 -1.54 -0.57; Co(s) -1.05 1.58 -0.51; Si(s) 0.98 1.40 0.62; Si(s) -1.28 -2.75 0.10"}}, "notes_on_the_results": {"doubts": ["C* moves an atom of the slab by 1.04 Å, so it doesn't simply lie on the face as that was cut.", "The top moves an atom of the slab by 1.04 Å, so it doesn't simply lie on the face as that was cut."]}, "run_times": ["a search for a fragment's poses with the learned potential PET-MAD (112 atoms): 315 s on 16 vCPUs (AMD EPYC).", "a search for a step's saddles with the learned potential PET-MAD (112 atoms): 818 s on 16 vCPUs (AMD EPYC).", "rev-vdW-DF2 search for a saddle and its ends in our DFT code, with the learned potential PET-MAD choosing the steps (112 atoms): 547 s on 16 vCPUs (AMD EPYC).", "rev-vdW-DF2 relaxation of a slab in our DFT code (108 atoms): 32 s on 16 vCPUs (AMD EPYC).", "rev-vdW-DF2 single point on a slab in our DFT code, with a search for lower electronic states, 3 runs (108 to 112 atoms): 19 to 499 s each on 16 vCPUs (AMD EPYC).", "r²SCAN+rVV10 single point on a slab in our DFT code, with a search for lower electronic states, 2 runs (108 to 112 atoms): 115 to 210 s each on 16 vCPUs (AMD EPYC).", "optB88-vdW single point on a slab in our DFT code, with a search for lower electronic states, 2 runs (108 to 112 atoms): 45 to 71 s each on 16 vCPUs (AMD EPYC).", "RPBE single point on a slab in our DFT code, with a search for lower electronic states, 2 runs (108 to 112 atoms): 34 to 62 s each on 16 vCPUs (AMD EPYC).", "searches for saddles and their ends with a learned potential, and not DFT (112 atoms): 25 s on one shared H100.", "rev-vdW-DF2 force constants of an adsorbate by finite differences in our DFT code (112 atoms): 569 s on 16 vCPUs (AMD EPYC)."]}